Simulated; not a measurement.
{"formula": "CuInS2", "space_group": "P-4m2", "property": "core-level shift in X-ray photoemission", "of": {"line": "S 2p", "reference": "2H-TaS₂, in space group 194"}, "method": {"name": "r²SCAN without spin–orbit coupling, with a core electron taken out of one atom in a supercell of 32 atoms, and the valence electrons relaxed (ΔSCF). Our own script subtracts the reference crystal's result", "program": "VASP 6.6.1, with our DFT code and pydefect 0.10.1 for a charged supercell's images", "known_error": "In our tests on 31 lines of mostly covalent crystals with a gap and no oxygen or halogen, it missed the measured shifts by 0.3 eV on average, usually too high, and by about 0.9 in diamond, AlN and ZnS, while in ionic oxides most shifts were about 1 eV too high."}, "notes": ["The hole leaves the supercell charged. The screening part includes a correction of +0.26 eV for its periodic images, with the electrons' permittivity of 8.8 to 9.6 that our DFT code gives in r²SCAN.", "Counted from the valence band's top, as the known error's measurements of such crystals are too, a shift tells as much of that top as of the atom's charge. Counted from the Fermi level, as most spectra are, the line would lie higher by up to that top's real distance from the conduction band. The top is r²SCAN's, whose error differs between kinds of state, so a small shift between two crystals with unlike tops may be the functional's.", "A positive shift is a higher binding energy than the reference's. The initial-state part is from the level's depth in the ground state, and the screening part is positive where the hole is screened less well than in the reference. Satellites, vibrations and surfaces are left out.", "The level's depth is from the crystal's own cell, and the screening part from two runs of the supercell with the same settings, with the hole and without. There the hole's atom is a species of its own, and the others may have softer PAW files.", "The reference was calculated at its measured structure.", "The remaining notes are on the crystal's structure and ground state.", "r²SCAN puts Cu's and Ag's filled d levels too high, so such a compound's gap is typically 0.6 to 1.1 eV too narrow, and can close."], "values": {"binding_energy_from_the_valence_band_top_eV": 162.09, "binding_energy_shift_eV": 1.28, "initial_state_part_eV": 0.91, "screening_part_eV": 0.37, "counted_from": "the valence band's top", "reference_counted_from": "the Fermi level"}, "structure": {"cell": {"a": 3.932, "c": 5.49}, "sites": [["Cu", "1a", 0, 0, 0], ["In", "1c", 0.5, 0.5, 0.5], ["S", "2g", 0, 0.5, 0.2222]], "relaxed_in": "r²SCAN", "starting_structure": "a calculated one from the Open Quantum Materials Database"}, "ground_state": {"method": "r²SCAN", "program": "our DFT code", "energy_above_hull_meV_per_atom": 0, "magnetic_order": "none"}, "run_times": {"this_property": ["Our DFT code, r²SCAN DFPT permittivity and Born charges with their ground state (4 atoms, 392 k-points, 4,046-point k-mesh for the density and further k-points of its own for the field's response): 40 s on 4 vCPUs (AMD EPYC).", "pydefect, image-charge correction: 2 s on 4 vCPUs (AMD EPYC).", "Its runs, timed or not, include those on its reference."]}}